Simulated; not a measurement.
{"reaction": "Zr(CH2tBu)(NMe2)3 → Zr(NMe2)3 + CH2tBu", "what": "Loss of CH2tBu from tris(dimethylamido)(neopentyl)zirconium as a radical, in the gas", "ligands": {"CH2tBu": "neopentyl", "NMe2": "dimethylamido"}, "about": "Each species is calculated as one uncharged molecule in vacuum, in its lowest form found, whatever its form in a real solid, liquid or vapour. Molecules are chosen to fill series, and some have never been made.", "series": ["Loss of CH2tBu from M(CH2tBu)(NMe2)3 as a radical, in the gas", "Loss of X from Zr(NMe2)3X as a radical, in the gas"], "method": {"program": "The DFT code, in Gaussian basis sets, with all electrons and scalar relativity (X2C).", "structures": "Shapes, conformers and spins were searched with the learned potential OrbMol-v2. The lowest few of each spin were then relaxed in PBE0-D3(BJ), which also gave the harmonic vibrations. That used x2c-TZVPPall on C and H, and the energies' basis on other atoms.", "energies": "Single points on those structures, each with a search for lower electronic states, in x2c-TZVPPall (quadruple zeta from K on) with added diffuse functions, and with no counterpoise correction. Open shells are unrestricted, and so is a singlet where that lowers it. Each species has the spin that is lowest in ωB97M-V, which is the main method. ωB97M(2) is a double hybrid. Its second-order term can fail badly for a partly filled d shell, above all in the first row.", "CCSD(T)": "On restricted Hartree–Fock orbitals, in x2c-TZVPPall, plus MP2's change on going to x2c-QZVPPall with added diffuse functions. Hf to Hg instead have cc-pwCVTZ-PP and cc-pwCVQZ-PP, with core potentials. The valence is correlated, with any shells just under it, and the rest is frozen. It isn't extrapolated to a complete basis.", "thermal_terms": "An ideal gas at 1 bar, of rigid rotors with PBE0-D3(BJ)'s unscaled harmonic vibrations. The entropy of modes under about 100 cm⁻¹ is damped by Grimme's formula. Only one conformer counts, so entropies and free energies of floppy molecules are rough. All the methods share these terms, and the spin–orbit shift.", "charges_and_bond_orders": "Intrinsic charges and spin populations come from the DFT code's own form of intrinsic atomic orbitals, and bond orders are Wiberg–Mayer indices in similar orbitals.", "spin_orbit_coupling": "Its shift is that of self-consistent two-component PBE0, in a triple-zeta basis with spin–orbit core potentials on heavy atoms. A light degenerate radical has its first-order lowering instead, and a free F, Cl or Br atom has its hydride's shift plus that lowering (an atom's from the DFT code's built-in PBE atom)."}, "check_against_measurements": "This reaction counts as unchecked, as the check had too few cases like it. On 30 measured transition metals' bond enthalpies (nearly all to F, Cl or methyl, and none of them to Zr or Hf), ωB97M-V is off by a mean of 18 kJ/mol (4.8%), and passes the marks that were set beforehand.", "check_of_the_search": "Of 139 random reactions that were searched again, with 2.5 times the effort and other random starts, 0 of 263 species and 2 of 32 saddles came out over 4 kJ/mol lower. The largest fall in a barrier was 41 kJ/mol (13%). The reaction enthalpies moved by a mean of 0.1 kJ/mol (0.04%). That leaves out 1 whose repeat hadn't ended.", "products_less_reactants": {"enthalpy_at_298_K_kJ_per_mol": {"ωB97M-V": 301.4, "PBE0-D3(BJ)": 282.4, "r²SCAN-D4": 267.5, "ωB97M(2)": 298.4, "CCSD(T)": 296.8}, "agreement": "The 5 values agree on its sign. They span 34 kJ/mol, or 11% of ωB97M-V's.", "its_parts_kJ_per_mol": {"ωB97M-V electronic energy": 309.0, "spin–orbit shift": 0.0, "PBE0-D3(BJ) zero-point energy": -9.1, "heating to 298 K": 1.5}, "PBE0-D3(BJ)_entropy_at_298_K_J_per_mol_K": 199, "ωB97M-V_Gibbs_energy_at_1_bar_kJ_per_mol": {"298 K": 242, "500 K": 200, "700 K": 158}, "D3(BJ)_dispersion's_part_of_PBE0's_value_kJ_per_mol": 29.1}, "the_broken_bond_in_PBE0-D3(BJ)": {"ligand": "CH2tBu", "distances_Å": {"Zr–C": 2.276}, "bond_order": 0.76, "relaxed_force_constant_N_per_m": 153, "ligand's_intrinsic_charge_e": -0.44, "ligand's_Bader_charge_e": -0.59, "electronic_energy_to_part_the_unrelaxed_fragments_kJ_per_mol": 343, "their_relaxation_afterwards_kJ_per_mol": {"the rest": -12, "the ligand": -41}}, "ceilings_on_the_rate": {"method": "A rough ceiling, as no path was searched: the equilibrium constant, times the rate at which the two products would rejoin if every collision of hard spheres 5 Å across did so, and at most kT/h. A barrier to rejoining, a change of spin or the need to line up makes the real rate lower, perhaps by powers of ten. It's the forward rate alone, in the high-pressure limit, so a small molecule at a reactor's pressure can be far slower, and a surface far faster. The rates aren't checked against measurements, and an error of 10 kJ/mol changes one 8-fold at 300 °C. The methods share their entropies, whose error can be tenfold too, and isn't in the spread.", "200 °C": {"log10_of_the_rate_per_s": {"ωB97M-V": -12.9, "PBE0-D3(BJ)": -10.8, "r²SCAN-D4": -9.2, "ωB97M(2)": -12.6, "CCSD(T)": -12.4}, "spread_across_methods_in_powers_of_ten": 3.7, "in_ωB97M-V": {"set_by": "the products' parting", "ΔH_kJ_per_mol": 300, "log10_of_the_prefactor_of_exp(−ΔH/RT)_per_s": 20.2}}, "300 °C": {"log10_of_the_rate_per_s": {"ωB97M-V": -7.1, "PBE0-D3(BJ)": -5.4, "r²SCAN-D4": -4.0, "ωB97M(2)": -6.8, "CCSD(T)": -6.7}, "spread_across_methods_in_powers_of_ten": 3.1, "in_ωB97M-V": {"set_by": "the products' parting", "ΔH_kJ_per_mol": 299, "log10_of_the_prefactor_of_exp(−ΔH/RT)_per_s": 20.1}}, "400 °C": {"log10_of_the_rate_per_s": {"ωB97M-V": -3.0, "PBE0-D3(BJ)": -1.6, "r²SCAN-D4": -0.4, "ωB97M(2)": -2.8, "CCSD(T)": -2.7}, "spread_across_methods_in_powers_of_ten": 2.6, "in_ωB97M-V": {"set_by": "the products' parting", "ΔH_kJ_per_mol": 298, "log10_of_the_prefactor_of_exp(−ΔH/RT)_per_s": 20.1}}}, "species": [{"species": "Zr(CH2tBu)(NMe2)3", "name": "tris(dimethylamido)(neopentyl)zirconium", "formula": "C11H29N3Zr", "spin": "singlet", "starts_relaxed": {"by the learned potential": 40, "by DFT, until clearly higher": 2}, "in_PBE0-D3(BJ)": {"bonds_to_the_centre": [{"ligand": "CH2tBu", "count": 1, "distances_Å": {"Zr–C": 2.276}, "bond_order": 0.76, "relaxed_force_constant_N_per_m": 153, "ligand's_intrinsic_charge_e": -0.44}, {"ligand": "NMe2", "count": 3, "distances_Å": {"Zr–N": 2.033}, "bond_order": 1.01, "relaxed_force_constant_N_per_m": 288, "ligand's_intrinsic_charge_e": -0.29}], "angles_degrees": {"C–Zr–N": [101, 106, 110], "N–Zr–N": [112, 114]}, "centre's_charge_e": {"intrinsic": 1.35, "Bader": 2.32}, "dipole_moment_D": 1.76, "highest_filled_level_eV": -5.92, "orbital_gap_eV": 5.58, "zero_point_energy_kJ_per_mol": 1027.8, "entropy_at_298_K_J_per_mol_K": 666, "strongest_harmonic_infrared_bands_[cm⁻¹,km/mol]": [[980, 350], [1290, 153], [2968, 602], [3006, 319], [3107, 132]], "atoms_Å": "Zr 0.000 0.000 0.000; C -3.451 -0.673 3.125; C -2.021 -0.341 2.691; C -1.754 1.132 2.998; C -1.057 -1.211 3.492; C -1.840 -0.608 1.194; H -3.684 -1.719 2.912; H -3.595 -0.504 4.197; H -4.172 -0.054 2.585; H -2.410 1.776 2.407; H -0.723 1.410 2.762; H -1.924 1.354 4.055; H -1.157 -1.029 4.565; H -1.256 -2.271 3.311; H -0.021 -1.018 3.207; H -2.003 -1.680 1.002; H -2.653 -0.101 0.645; C -0.370 -2.421 -1.641; N -0.330 -0.984 -1.748; C -0.616 -0.515 -3.076; H -1.353 -2.827 -1.920; H -0.178 -2.745 -0.610; H 0.385 -2.905 -2.277; H -0.585 0.575 -3.115; H -1.610 -0.838 -3.419; H 0.115 -0.892 -3.806; C 2.546 -1.774 0.668; N 1.695 -0.646 0.939; C 2.170 0.136 2.053; H 2.183 -2.337 -0.194; H 2.594 -2.462 1.525; H 3.576 -1.461 0.447; H 2.230 -0.456 2.977; H 1.501 0.979 2.261; H 3.170 0.555 1.865; C -1.333 2.476 -0.830; N -0.103 2.021 -0.226; C 0.741 3.108 0.188; H -1.965 1.628 -1.122; H -1.151 3.070 -1.737; H -1.927 3.093 -0.141; H 0.252 3.743 0.941; H 1.672 2.733 0.620; H 1.011 3.757 -0.657"}}, {"species": "Zr(NMe2)3", "name": "tris(dimethylamido)zirconium", "formula": "C6H18N3Zr", "spin": "doublet", "⟨S²⟩_in_ωB97M-V": 0.752, "starts_relaxed": {"by the learned potential": 32, "by DFT, until clearly higher": 1}, "in_PBE0-D3(BJ)": {"bonds_to_the_centre": [{"ligand": "NMe2", "count": 3, "distances_Å": {"Zr–N": 2.038}, "bond_order": 1.01, "relaxed_force_constant_N_per_m": 280, "ligand's_intrinsic_charge_e": -0.32}], "angles_degrees": {"N–Zr–N": [120]}, "centre's_charge_e": {"intrinsic": 0.97, "Bader": 1.82}, "centre's_intrinsic_spin_population": 1.06, "dipole_moment_D": 0.15, "highest_filled_level_eV": -3.89, "orbital_gap_eV": 3.01, "zero_point_energy_kJ_per_mol": 639.4, "entropy_at_298_K_J_per_mol_K": 526, "strongest_harmonic_infrared_bands_[cm⁻¹,km/mol]": [[549, 135], [982, 383], [1288, 153], [2968, 727], [3006, 228]], "atoms_Å": "Zr 0.000 0.000 0.000; C 1.768 2.464 -0.883; N 0.737 1.900 -0.054; C 0.171 2.877 0.843; H 2.158 1.722 -1.584; H 1.389 3.305 -1.481; H 2.613 2.841 -0.289; H 0.935 3.313 1.503; H -0.584 2.424 1.495; H -0.311 3.705 0.303; C -2.217 -1.719 1.071; N -1.838 -0.353 0.808; C -2.877 0.574 1.168; H -1.401 -2.409 0.830; H -3.095 -2.025 0.484; H -2.457 -1.877 2.132; H -3.108 0.536 2.243; H -2.591 1.600 0.924; H -3.810 0.362 0.627; C 2.380 -1.300 -1.291; N 0.989 -1.499 -0.965; C 0.509 -2.780 -1.409; H 2.557 -1.315 -2.376; H 3.017 -2.074 -0.840; H 2.740 -0.338 -0.911; H -0.555 -2.899 -1.192; H 0.632 -2.901 -2.495; H 1.046 -3.610 -0.926"}}, {"species": "CH2tBu", "name": "neopentyl radical", "formula": "C5H11", "smiles": "[CH2]C(C)(C)C", "spin": "doublet", "⟨S²⟩_in_ωB97M-V": 0.753}], "run_times": ["search over shapes, conformers and spins, with the learned potential OrbMol-v2, 3 runs (16 to 44 atoms): 27 to 734 s each on 4 vCPUs (AMD EPYC).", "PBE0-D3(BJ) relaxations and vibrations, in the DFT code, 2 runs (28 to 44 atoms): 262 to 994 s each on 16 vCPUs (AMD EPYC).", "single points in four functionals, with PBE0's charges and bond orders, in the DFT code, 2 runs (28 to 44 atoms): 202 to 261 s each on 16 vCPUs (AMD EPYC).", "PBE0-D3(BJ) relaxations and vibrations, in the DFT code (16 atoms): 80 s on 4 vCPUs (AMD EPYC).", "single points in four functionals, with PBE0's charges and bond orders, in the DFT code (16 atoms): 75 s on 4 vCPUs (AMD EPYC).", "PBE0 single points without and with spin–orbit coupling, in the DFT code (44 atoms): 55 s on 16 vCPUs (AMD EPYC).", "CCSD(T) in a triple-zeta basis, and MP2 in a quadruple-zeta one, in the DFT code, 2 runs (28 to 44 atoms): 113 to 184 s each on one H200.", "PBE0 single points without and with spin–orbit coupling, in the DFT code (28 atoms): 133 s on 8 vCPUs (AMD EPYC).", "PBE0 single points without and with spin–orbit coupling, in the DFT code (16 atoms): 36 s on 4 vCPUs (AMD EPYC).", "CCSD(T) in a triple-zeta basis, and MP2 in a quadruple-zeta one, in the DFT code (16 atoms): 175 s on 16 vCPUs (AMD EPYC).", "PBE0-D3(BJ) single points of the two unrelaxed fragments, in the DFT code (28 atoms): 35 s on 16 vCPUs (AMD EPYC)."]}